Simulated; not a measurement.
{"material": "amorphous SiO₂/largely crystalline HfO₂ with an oxide layer of 50% Pa and 50% Ti, at 3.6×10¹⁴ cations/cm²", "family": "thinner and thicker dipole layers between amorphous silica and largely crystalline hafnia", "design": {"dopant": "Pa", "codopant": "Ti", "share": 50, "cations": 4}, "added_cations_1e14_per_cm2": {"Pa": 1.81, "Ti": 1.81}, "method": "Learned potentials made this structure. NEP89 quenched the two films, and PET-MAD relaxed them, and then, with every mass set to 25 u, melted the middle of the stack at 5000 K, held it at 3200 K for 4.5 ps, cooled it to 1400 K in 9 ps and then to 100 K, and relaxed it. r²SCAN at 500 eV (PAW, Γ point, dipole correction) then relaxed it for up to 12 steps, towards 0.12 eV/Å. Atoms tagged 0 stayed where the potentials put them, and those tagged 2 moved as one body. The undoped stacks' and crystalline oxides' values were calculated beforehand in the DFT code, with the same PAW files. A threshold shift is the vacuum step of a blank, which is the same stack with a layer of HfO₂, less this stack's. The blank's layer has as many cations as this one. What HSE06 adds to the blank is taken from a blank with eight. No cell was tested for whether bonds still join the silica to the hafnia.", "check_against_measurements": "At this dose the method failed its check. With La, Al and Y, mean shifts from the blank were 0.165 V off, where predicting no shift gives 0.166, though the three came out in the measured order. From the stack with no layer, which wasn't the check's zero, they were 0.05 V off. The measured values were interpolated or scaled from other doses, and the other elements and quantities are unchecked at this one. No measured shift was compared for Pa. Measured with Ti alone, in other stacks: about +0.25 V for 1 nm of its oxide (Maeng et al., Applied Physics Letters 96, 082905, 2010).", "limits": "There is no silicon channel, gate metal or fixed charge, and the layer was put at the interface by hand. The potentials have no explicit long-range electrostatics. PET-MAD's energies favour large dipoles more than r²SCAN's do, so it probably exaggerates differences between layers. The slab's free faces can set its gap. The melt's height is fixed by an assumed volume for each oxide, which the added thickness mostly repeats.", "note": "This is one small glass. Its step scatters from glass to glass by 0.6 to 1.2 V, depending on the layer, so only the mean of many is a prediction. A state's shares are as the DFT code divides it among the atoms, and another division would give other shares.", "zero_of_the_shifts": "The blank only adds HfO₂ to HfO₂, which should shift nothing, yet its vacuum step lies 0.21 ± 0.05 V from that of the stack with no layer, for an unknown cause. So the zero of these shifts is unsure by about that much, and those from the blank were mostly more negative than the measured ones. This layer's mean shift is negative from the blank and positive from the stack with no layer, so the calculation doesn't show which way it moves a threshold.", "threshold_shift_of_all_cells_V": {"mean": -0.113, "standard_error": 0.058, "cells": 128, "mean_from_the_stack_with_no_layer": 0.1}, "r2SCAN": {"vacuum_step_hafnia_less_silica_eV": -1.846, "slab_gap_eV": 2.814, "highest_filled_state_shares": {"O": 0.8, "Si": 0.0, "Hf": 0.01, "Pa": 0.17, "Ti": 0.01}, "lowest_empty_state_shares": {"O": 0.09, "Si": 0.0, "Hf": 0.01, "Pa": 0.86, "Ti": 0.04}, "threshold_shift_V": -0.022, "largest_force_left_eV_per_angstrom": 0.111, "dopants": {"Pa": {"effective_coordination_number": 4.37, "oxygen_bond_angstrom": 2.121, "share_of_its_oxygens_on_Si": 0.0, "share_of_its_oxygens_on_Hf": 0.8}, "Ti": {"effective_coordination_number": 4.45, "oxygen_bond_angstrom": 1.87, "share_of_its_oxygens_on_Si": 0.1, "share_of_its_oxygens_on_Hf": 0.8}}, "Si_O_Si_bridges": 45, "oxygens_on_one_Si": 6, "O_O_bonds": 0}, "structure_from_the_learned_potentials": {"cell_angstrom": [10.5, 10.5, 28.0], "elements": "O O O O Si O O Si Si Si O O Si O O O O Si Si O O O O O Si Si O Si O O O O O Si Si Si O Si Si Si Si O O O O O O Si O O O O O O O O O O Si Si Si O O Si O O Si O O O Si O O O Hf O O Hf O O O Hf O O Hf O Hf Hf O O O O Hf Hf Hf O O O Hf Hf O O O O O O O Hf Hf Hf Hf O O Hf Hf O O O O Hf O O Hf Hf O Hf O Hf O O O Hf O O O O O O Hf O O O O O O O Pa O O Pa Ti Ti O O O O O", "tags": "0100101111100111011011101001101010000000011100100110101000010000011011102121121212222122211211122112222222111111122211111211211212121212222212111111111111111", "positions_angstrom": [[6.782, 2.084, 7.467], [9.562, 8.384, 10.499], [2.41, 1.189, 8.264], [6.141, 0.869, 5.227], [1.474, 5.178, 12.121], [6.708, 7.78, 6.495], [4.89, 5.86, 15.896], [9.839, 9.757, 11.313], [10.128, 5.07, 9.758], [6.355, 8.136, 12.012], [1.262, 1.545, 10.669], [4.824, 8.987, 5.348], [7.979, 6.825, 6.913], [5.086, 1.794, 12.094], [4.458, 6.162, 9.949], [0.811, 5.687, 10.717], [10.348, 5.186, 8.149], [2.249, 0.622, 9.745], [8.419, 7.443, 9.859], [9.706, 1.882, 7.869], [0.846, 9.623, 11.899], [7.699, 0.75, 14.611], [8.772, 5.882, 10.17], [5.014, 4.557, 7.664], [4.786, 0.342, 12.836], [10.426, 5.354, 6.533], [1.465, 5.712, 6.082], [0.2, 2.607, 11.365], [1.994, 9.533, 9.381], [2.702, 5.34, 8.359], [10.048, 3.51, 10.171], [10.083, 3.88, 5.977], [1.171, 3.586, 12.284], [9.359, 0.531, 8.704], [7.016, 2.098, 5.854], [4.957, 0.007, 5.955], [5.346, 5.989, 5.405], [6.513, 0.741, 8.324], [1.21, 9.049, 7.987], [5.143, 7.518, 6.015], [9.977, 2.309, 6.323], [6.997, 7.916, 10.512], [8.855, 10.007, 12.518], [9.656, 2.847, 15.071], [9.336, 6.486, 6.038], [7.905, 10.429, 8.342], [3.73, 0.838, 10.272], [2.366, 6.455, 7.232], [0.948, 1.643, 5.988], [5.814, 9.675, 12.268], [6.119, 1.382, 9.75], [7.331, 5.355, 7.103], [2.829, 7.915, 11.482], [8.602, 1.874, 5.514], [4.318, 3.488, 9.904], [1.222, 7.476, 7.778], [6.362, 3.542, 5.454], [3.753, 7.246, 6.878], [2.174, 0.802, 6.668], [3.859, 6.657, 11.397], [5.979, 4.816, 6.384], [10.334, 9.829, 8.263], [5.356, 10.391, 7.553], [4.13, 4.898, 8.98], [1.809, 9.721, 6.64], [5.141, 7.1, 12.24], [4.806, 2.008, 10.484], [3.577, 0.885, 5.848], [9.515, 0.539, 10.31], [3.078, 5.395, 12.036], [2.26, 9.08, 12.477], [8.545, 7.534, 8.233], [7.748, 5.512, 20.946], [5.721, 9.3, 18.94], [2.496, 6.631, 21.243], [9.896, 6.627, 18.993], [9.506, 1.753, 19.114], [9.498, 1.379, 21.244], [10.355, 4.012, 17.58], [7.746, 8.038, 20.754], [5.05, 6.793, 18.362], [4.246, 4.047, 22.343], [4.238, 2.791, 20.76], [5.997, 8.004, 22.706], [2.496, 1.382, 21.244], [4.879, 4.012, 17.53], [5.999, 6.63, 21.238], [4.246, 9.296, 22.341], [2.499, 5.197, 22.773], [2.094, 8.569, 14.013], [7.101, 3.597, 14.244], [0.744, 8.037, 20.757], [7.841, 9.235, 18.852], [0.785, 8.161, 18.681], [4.136, 2.478, 18.559], [6.0, 5.195, 22.767], [0.745, 2.788, 20.762], [0.933, 5.864, 13.493], [6.343, 4.32, 15.992], [5.998, 1.38, 21.243], [9.498, 2.752, 22.715], [2.494, 8.004, 22.712], [5.997, 10.444, 22.77], [2.498, 10.446, 22.771], [4.246, 0.265, 20.951], [7.746, 2.788, 20.759], [7.632, 4.259, 17.83], [7.689, 2.291, 18.385], [6.142, 0.516, 16.022], [0.815, 2.541, 18.557], [0.87, 7.328, 15.002], [4.141, 8.713, 16.781], [9.792, 9.411, 18.886], [0.747, 9.293, 22.342], [7.748, 9.292, 22.34], [9.498, 10.442, 22.771], [10.05, 5.837, 15.792], [9.781, 8.441, 14.885], [2.125, 5.905, 16.109], [8.2, 9.228, 14.185], [2.492, 3.864, 18.245], [7.748, 0.263, 20.953], [3.472, 5.55, 17.54], [6.04, 7.385, 16.588], [9.496, 8.001, 22.709], [8.945, 5.722, 17.452], [6.694, 2.359, 16.554], [7.749, 4.046, 22.339], [5.955, 1.781, 19.206], [9.496, 5.195, 22.769], [4.9, 0.531, 14.442], [0.748, 4.044, 22.346], [2.488, 1.515, 19.211], [5.996, 2.755, 22.711], [2.384, 2.993, 15.244], [0.748, 0.261, 20.952], [0.749, 5.51, 20.953], [2.496, 2.755, 22.716], [9.499, 6.629, 21.24], [4.238, 8.04, 20.757], [2.534, 9.434, 18.712], [4.246, 5.514, 20.952], [7.584, 0.308, 17.648], [1.194, 1.134, 17.007], [2.529, 6.821, 19.013], [7.421, 6.0, 15.981], [2.594, 10.22, 16.603], [6.67, 9.051, 15.641], [9.5, 2.244, 12.402], [0.886, 4.087, 15.432], [8.401, 2.37, 13.922], [4.179, 8.445, 18.813], [1.208, 8.476, 16.708], [7.706, 7.552, 17.847], [4.284, 1.017, 17.102], [7.408, 7.762, 13.152], [3.266, 10.331, 12.589]]}, "structure_after_r2SCAN": {"cell_angstrom": [10.5, 10.5, 28.0], "elements": "O O O O Si O O Si Si Si O O Si O O O O Si Si O O O O O Si Si O Si O O O O O Si Si Si O Si Si Si Si O O O O O O Si O O O O O O O O O O Si Si Si O O Si O O Si O O O Si O O O Hf O O Hf O O O Hf O O Hf O Hf Hf O O O O Hf Hf Hf O O O Hf Hf O O O O O O O Hf Hf Hf Hf O O Hf Hf O O O O Hf O O Hf Hf O Hf O Hf O O O Hf O O O O O O Hf O O O O O O O Pa O O Pa Ti Ti O O O O O", "tags": "0100101111100111011011101001101010000000011100100110101000010000011011102121121212222122211211122112222222111111122211111211211212121212222212111111111111111", "positions_angstrom": [[6.782, 2.084, 7.467], [9.689, 8.336, 10.465], [2.41, 1.189, 8.264], [6.141, 0.869, 5.227], [1.604, 5.137, 12.055], [6.708, 7.78, 6.495], [5.223, 5.629, 15.816], [9.976, 9.711, 11.274], [10.177, 5.048, 9.755], [6.469, 8.088, 11.994], [1.347, 1.511, 10.662], [4.824, 8.987, 5.348], [7.979, 6.825, 6.913], [5.148, 1.746, 12.105], [4.529, 6.178, 9.891], [0.888, 5.654, 10.691], [10.348, 5.186, 8.149], [2.31, 0.588, 9.727], [8.502, 7.425, 9.852], [9.706, 1.882, 7.869], [0.987, 9.595, 11.886], [7.945, 0.527, 14.595], [8.837, 5.864, 10.185], [5.014, 4.557, 7.664], [4.933, 0.278, 12.847], [10.426, 5.354, 6.533], [1.465, 5.712, 6.082], [0.305, 2.575, 11.334], [2.025, 9.51, 9.366], [2.702, 5.34, 8.359], [10.122, 3.486, 10.17], [10.083, 3.88, 5.977], [1.285, 3.55, 12.258], [9.359, 0.531, 8.704], [7.016, 2.098, 5.854], [4.957, 0.007, 5.955], [5.346, 5.989, 5.405], [6.513, 0.741, 8.324], [1.21, 9.049, 7.987], [5.143, 7.518, 6.015], [9.977, 2.309, 6.323], [7.09, 7.909, 10.492], [9.009, 9.918, 12.501], [9.819, 2.693, 15.054], [9.336, 6.486, 6.038], [7.905, 10.429, 8.342], [3.791, 0.798, 10.254], [2.366, 6.455, 7.232], [0.948, 1.643, 5.988], [5.94, 9.627, 12.231], [6.155, 1.393, 9.755], [7.331, 5.355, 7.103], [2.947, 7.899, 11.45], [8.602, 1.874, 5.514], [4.321, 3.475, 9.914], [1.222, 7.476, 7.778], [6.362, 3.542, 5.454], [3.753, 7.246, 6.878], [2.174, 0.802, 6.668], [3.974, 6.645, 11.355], [5.979, 4.816, 6.384], [10.334, 9.829, 8.263], [5.356, 10.391, 7.553], [4.13, 4.898, 8.98], [1.809, 9.721, 6.64], [5.253, 7.05, 12.219], [4.838, 1.996, 10.499], [3.577, 0.885, 5.848], [9.587, 0.503, 10.303], [3.2, 5.355, 11.944], [2.399, 9.049, 12.47], [8.545, 7.534, 8.233], [8.194, 5.221, 20.886], [6.134, 9.011, 18.892], [2.942, 6.34, 21.183], [10.314, 6.34, 18.932], [9.949, 1.518, 19.055], [9.944, 1.089, 21.184], [10.791, 3.753, 17.43], [8.192, 7.747, 20.694], [5.408, 6.521, 18.265], [4.692, 3.757, 22.283], [4.684, 2.5, 20.7], [6.443, 7.713, 22.646], [2.942, 1.092, 21.184], [5.228, 3.768, 17.448], [6.444, 6.339, 21.178], [4.692, 9.006, 22.281], [2.945, 4.906, 22.713], [2.295, 8.494, 13.995], [7.258, 3.349, 14.142], [1.19, 7.747, 20.697], [8.246, 8.968, 18.795], [1.177, 7.883, 18.64], [4.556, 2.252, 18.54], [6.446, 4.905, 22.706], [1.191, 2.498, 20.702], [1.134, 5.784, 13.461], [6.66, 4.062, 15.936], [6.444, 1.089, 21.183], [9.944, 2.462, 22.654], [2.94, 7.714, 22.652], [6.443, 10.153, 22.709], [2.944, 10.155, 22.71], [4.692, -0.026, 20.891], [8.192, 2.497, 20.699], [8.023, 3.989, 17.821], [8.118, 2.018, 18.321], [6.458, 0.285, 16.015], [1.252, 2.32, 18.489], [1.151, 7.187, 15.001], [4.505, 8.49, 16.743], [10.189, 9.125, 18.908], [1.193, 9.002, 22.282], [8.194, 9.002, 22.28], [9.944, 10.152, 22.711], [10.364, 5.689, 15.766], [10.038, 8.251, 14.823], [2.41, 5.69, 16.062], [8.449, 9.037, 14.143], [2.912, 3.659, 18.343], [8.194, -0.028, 20.892], [3.794, 5.29, 17.444], [6.394, 7.122, 16.522], [9.942, 7.71, 22.649], [9.291, 5.465, 17.416], [7.067, 2.116, 16.522], [8.195, 3.755, 22.279], [6.386, 1.53, 19.152], [9.942, 4.904, 22.708], [5.134, 0.364, 14.458], [1.194, 3.754, 22.286], [2.917, 1.254, 19.144], [6.442, 2.465, 22.651], [2.64, 2.844, 15.326], [1.194, -0.029, 20.891], [1.195, 5.219, 20.893], [2.942, 2.464, 22.656], [9.945, 6.338, 21.18], [4.684, 7.749, 20.697], [2.933, 9.187, 18.646], [4.692, 5.223, 20.892], [7.988, 0.042, 17.588], [1.543, 0.876, 16.994], [2.94, 6.575, 18.956], [7.764, 5.714, 15.944], [2.967, 10.009, 16.582], [6.976, 8.822, 15.624], [9.649, 2.145, 12.372], [1.112, 3.916, 15.263], [8.591, 2.162, 13.897], [4.57, 8.174, 18.743], [1.532, 8.312, 16.682], [8.092, 7.289, 17.784], [4.658, 0.781, 17.094], [7.544, 7.656, 13.099], [3.399, 10.302, 12.608]]}, "run_times": ["melt and quench of 2 cells with the learned potential PET-MAD, 64 runs (157 atoms): 2,881 to 5,072 s each on 4 vCPUs (AMD EPYC, Intel Xeon).", "r²SCAN relaxation, 128 runs (157 atoms): 194 to 1,286 s each on 16 vCPUs (AMD EPYC, Intel Xeon).", "HSE06 single point, 4 runs (157 atoms): 409 to 692 s each on 16 vCPUs (AMD EPYC)."]}